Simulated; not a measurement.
{"formula": "Ba2SbI", "space_group": "R-3m", "property": "orbital make-up of the electronic states", "method": {"name": "r²SCAN+rVV10, with Löwdin's projections of the states", "program": "our DFT code", "known_error": "In our tests on 61 crystals, our DFT code and VASP agreed within 0.05 eV on a centre and 1 point on a share nine times in ten, but another choice of orbitals often changes a share by 10 to 60% of itself, and typically moves a centre by 0.1 eV, or by 0.3 for an early metal's d and 0.7 for a metal's p."}, "notes": ["Our DFT code projects the states on free atoms' orbitals, made orthogonal by Löwdin's method, and our own script averages over energy, so counts and shares are approximate.", "A shell's centre is the mean energy of the middle 80% of its filled states, over all its element's atoms, and its marks are the means around their 10% and 90% points. Its count includes its share of the bonds, so a formally empty shell has one too.", "Energies are from the valence-band top, and states are counted down to −17 eV. A shell may have gaps between its marks, so its centre is a mean and needn't be a level. Weight in a distant band can pull a mark far out, and the centre too.", "The shares of the highest filled and the lowest empty state are means over any states that are degenerate with them. Those within 0.3 eV can differ, since a flatter band nearby can outweigh that state.", "The rest of the states lies in shells that aren't named, such as most elements' outer s, or in no orbital, as between the atoms. Most metals' empty p shells aren't projected on, so their neighbours' counts and shares take in part of that weight.", "The empty d shell of Ba is projected on for the shares, and not for the counts.", "The d shell of Ba is wide enough to take in part of the neighbours' states, so its weight in the filled states can be too high.", "These states are calculated without spin–orbit coupling, which would split Ba 5p, I 5p and Sb 5p.", "The remaining notes are on the crystal's structure and ground state.", "Without spin–orbit coupling, a narrow gap in r²SCAN+rVV10 of a compound of Sb, Te, Hg or Tl can be too wide as well as too narrow.", "With spin–orbit coupling a gap in r²SCAN+rVV10 is usually too narrow, so it needn't be nearer the real one than the gap without."], "structure": {"cell": {"a": 5.051, "c": 24.539}, "sites": [["Ba", "6c", 0, 0, 0.2603], ["Sb", "3a", 0, 0, 0], ["I", "3b", 0, 0, 0.5]], "relaxed_in": "r²SCAN+rVV10", "starting_structure": "a calculated one, made by putting other elements into a structure from the Materials Project or the Crystallography Open Database and relaxing it with the learned potential PET-OMat"}, "values": {"filled_shells": {"Ba 5p": {"electrons_per_atom": 6.0, "centre_eV": -13.24, "lower_mark_eV": -13.5, "upper_mark_eV": -13.0}, "Sb 5s": {"electrons_per_atom": 1.8, "centre_eV": -7.23, "lower_mark_eV": -7.7, "upper_mark_eV": -7.2}, "Sb 5p": {"electrons_per_atom": 5.0, "centre_eV": -0.4, "lower_mark_eV": -0.9, "upper_mark_eV": -0.1}, "I 5p": {"electrons_per_atom": 5.7, "centre_eV": -3.71, "lower_mark_eV": -4.0, "upper_mark_eV": -3.5}}, "shares_within_0.3_eV_of_the_valence_band_top_percent": {"Sb 5p": 68, "Ba 5d": 28, "I 5p": 1, "the rest": 3}, "shares_within_0.3_eV_of_the_conduction_band_bottom_percent": {"Ba 5d": 93, "Sb 5p": 2, "I 5p": 1, "the rest": 5}, "shares_of_the_highest_filled_state_percent": {"Sb 5p": 66, "Ba 5d": 28, "I 5p": 4, "the rest": 2}, "shares_of_the_lowest_empty_state_percent": {"Ba 5d": 96, "the rest": 4}}, "ground_state": {"method": "r²SCAN+rVV10", "program": "our DFT code", "energy_above_hull_meV_per_atom": 0, "magnetic_order": "none"}, "notes_on_the_results": {"notes": ["The highest energy at which Ba 5p holds most of the states is −12.88 eV, and the next band begins 5.45 eV above that."]}, "run_times": {"this_property": ["Our DFT code, r²SCAN+rVV10 single point with density of states, 2 runs (4 atoms, 6×6×6 k-mesh, 13×13×13 k-mesh for the density of states): 11 to 12 s each on 16 vCPUs (AMD EPYC).", "Of these, the runs added for the analysis of the shells (methods run: r²SCAN+rVV10) used 2.9 vCPU-minutes.", "Of these, the runs added for the analysis of the band edges (methods run: r²SCAN+rVV10) used 3.2 vCPU-minutes.", "A calculation may also rest on runs that weren't added for it."]}}